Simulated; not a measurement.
{"step": "RuO* → Ru* + O*", "face": "RuAl(100)", "about": "Part of a network of reactions for the thermal atomic layer deposition of RuAl on itself. The slab was cut from the crystal at rev-vdW-DF2's lattice (a = 2.993 Å), and is 8.8 Å thick, with its lowest 57% of atoms held and Al outermost. In rev-vdW-DF2 it had the lowest surface energy of 8 endings of 5 low-index faces that aren't polar, each in its smallest cell, at chemical potentials midway between those of the film's equilibria with its two neighbouring solids. In rev-vdW-DF2's tests of this slab with Cl, CO and an adatom, a finer k-mesh than the energies' moved an energy of adsorption by up to 0.02 eV (0.9%), a wider cell (where the site was the same) by 0.02 eV (0.9%), and more held layers by 0.02 eV (1.2%), where the percentages are of those energies' mean size.", "method": "Plane-wave PAW DFT in our DFT code. rev-vdW-DF2 made the structures and vibrations, from starts that learned potentials proposed, and r²SCAN+rVV10, optB88-vdW and RPBE are single points on those structures. optB88-vdW is close kin to rev-vdW-DF2, so their agreement shows little, and RPBE has no dispersion, so it binds large fragments too weakly. A star marks what is adsorbed. Each fragment is alone in its cell on a clean face, where a film that grows is crowded and rough. Energies are electronic, with no zero-point energy unless they say so. The slab is Al48Ru36, with its lowest 48 atoms held, in a cell of 1.07 nm² by 22.5 Å, with a dipole correction. Its k-mesh is 2×2 shifted for structures and 3×3 for energies, which are extrapolated from a Gaussian smearing of 0.2 eV. Each energy had a search for lower electronic states. rev-vdW-DF2's also tested for a magnet, and the other methods have spin only where it found one. Wavenumbers are with the slab held still, so by the reduced mass the stretch of a bond to one of its atoms is too low, by up to about half where that atom is much the lighter. Reactants and products are each at their lowest found, and apart, from runs that aren't among those timed here. Atoms count as bonded within 1.22 times the sum of their covalent radii plus 0.1 Å, and hollows of different stacking aren't told apart.", "search": "The learned potential PET-MAD began 18 scans and 40 guesses with the bonds half made, and refined the lowest, which it also tried at 24 other places. Another learned potential climbed from 32 copies of the lowest tops. DFT tried 1 of the lowest paths, and a lower one may exist. Moves between sites and conformers are taken to be faster than the step. One calculator jumped between all these structures, which is the likely cause of any warning on its trajectory's energy.", "known_errors": ["Against 15 barriers of small molecules on Ru, Rh, Ir and NiAl, derived from measurements (three are those of functionals that match molecular beams, one of them RPBE), the mean absolute error was 0.41 eV (46% of the mean size) in rev-vdW-DF2, 0.50 (55%) in r²SCAN+rVV10, 0.35 (39%) in optB88-vdW and 0.16 (18%) in RPBE. On average rev-vdW-DF2 put the 7 from the gas 0.56 eV (77%) too low, the 5 splittings on the surface 0.29 eV (31%) too low and the 3 recombinations 0.28 eV (22%) too high. In rev-vdW-DF2, 29 differences between them of over 0.2 eV (0.87 on average) were 58% off, and 86% had the right sign. So rev-vdW-DF2 missed our pass mark (0.2 eV and 25%, with differences under 50% off and 85% right in sign). RPBE met it. Trends between faces are barely tested. No measured case had a halogen, a precursor or a large ligand, or was on Mo or a silicide.", "In all 26 whole reactions that were checked against tabulated enthalpies (of metal halides, carbonyls and RuO₄), all four methods put the way from the gaseous precursor to the film too far uphill, by a mean 1.6 to 1.9 eV a molecule (47% to 57% of the mean size). Their spread doesn't show this error, and how it's shared among the steps is unknown.", "A random 162 steps were searched again on PET-MAD alone, about three times as hard and from another seed. In rev-vdW-DF2 its top was over 0.1 eV lower (about 14% of a typical barrier) in 24, and that much higher in 11. Only 10 of the lower ones were converged saddles that lead to the products, and those were at most 0.5 eV lower.", "As a test of the program alone, VASP made r²SCAN+rVV10 single points on the same structures for 1099 steps of smaller fragments without spin. Its barriers differed from our DFT code's by a mean 0.004 eV (0.6% of their mean size), and by at most 0.03."], "outcome": "The top is a saddle that was converged on DFT's forces, with a negative curvature along its mode. DFT relaxations from its two sides gave the structures before and after it. Those could stop at 0.05 eV/Å, so either may be a shelf and no true minimum.", "top_above_the_reactants_eV": {"rev-vdW-DF2": 0.52, "r²SCAN+rVV10": 0.56, "optB88-vdW": 0.51, "RPBE": 0.53, "range": "0.05 eV, 9% of their mean size (0.05 eV without RPBE)"}, "reaction_energy_eV": {"rev-vdW-DF2": -0.44, "r²SCAN+rVV10": -0.22, "optB88-vdW": -0.51, "RPBE": -0.57, "range": "0.35 eV, 80% of their mean size (0.29 eV without RPBE)", "signs": "agree"}, "rates": {"about": "By transition-state theory, at kT/h over the highest in free energy of the top and the two sides, with no tunnelling, diffusion or count of equivalent paths. Where two fragments meet, a constant is per site, and is to be multiplied by both coverages. The adsorbate's atoms vibrate harmonically on a rigid slab, with imaginary modes and those under 50 cm⁻¹ raised to that, which understates the entropy of what is loosely bound.", "°C": [200, 300, 400], "forward": {"rev-vdW-DF2_zero_point_change_to_the_top_eV": -0.03, "rev-vdW-DF2_prefactor_over_the_top_at_300_°C_per_s": "8.5e+12", "log10_rate_constant_per_s": {"rev-vdW-DF2": [7.6, 8.6, 9.3], "r²SCAN+rVV10": [7.3, 8.3, 9.0], "optB88-vdW": [7.7, 8.7, 9.3], "RPBE": [7.5, 8.5, 9.2], "range": [0.4, 0.4, 0.3], "range_without_RPBE": [0.4, 0.4, 0.3]}}, "backward": {"rev-vdW-DF2_zero_point_change_to_the_top_eV": -0.03, "rev-vdW-DF2_prefactor_over_the_top_at_300_°C_per_s": "3.8e+12", "log10_rate_constant_per_s": {"rev-vdW-DF2": [2.6, 4.4, 5.6], "r²SCAN+rVV10": [4.6, 6.0, 7.0], "optB88-vdW": [1.9, 3.8, 5.1], "RPBE": [1.1, 3.1, 4.6], "range": [3.5, 2.9, 2.4], "range_without_RPBE": [2.7, 2.2, 1.9]}}}, "in_rev-vdW-DF2": {"apart": {"RuO*": "Ru to 4 Al and 1 Ru; O to 2 Al", "Ru*": "Ru to 4 Al and 1 Ru", "O*": "O to 2 Al"}, "along_the_path": {"before": {"eV_against_the_top_on_the_structures_mesh": -0.51, "parting_Ru1–O2_Å": 2.0, "bonded": "Ru to 4 Al and 1 Ru; O to 2 Al"}, "top": {"eV_against_the_top_on_the_structures_mesh": 0.0, "parting_Ru1–O2_Å": 2.67, "bonded": "Ru to 4 Al and 1 Ru; O to 2 Al"}, "after": {"eV_against_the_top_on_the_structures_mesh": -0.91, "parting_Ru1–O2_Å": 4.23, "bonded": "Ru to 4 Al and 1 Ru; O to 2 Al"}}, "at_the_top": {"bonds_to_the_slab_Å": {"Ru1–Al(s)": [2.41, 2.41, 2.54, 2.54], "Ru1–Ru(s)": [2.94], "O2–Al(s)": [1.9, 1.9]}, "bader_charge_e": -3.16, "bader_charges_e": {"Ru1": -1.65, "O2": -1.5}, "work_function_eV": {"clean": 3.36, "with_it": 3.72}, "d_band_centre_of_the_bonded_atoms_when_clean_eV": -1.24, "moment_of_the_cell_μB": 0.46, "largest_move_of_a_slab_atom_Å": 0.18, "wavenumbers_cm-1": "134i 120 134 170 322 397", "structure_Å": "Ru1 0.00 0.00 1.53; O2 -2.17 1.45 0.96; Ru(s) -0.12 0.08 -1.41; Al(s) -0.57 2.06 0.16; Al(s) -2.12 -0.27 0.16; Al(s) 0.28 -1.94 0.13; Al(s) 1.90 0.49 0.13"}}, "doubts": ["Some of these results are doubtful; see the notes after them."], "notes_on_the_results": {"doubts": ["The top had the program's warning on its electronic state: unconfirmed state."]}, "run_times": ["a search for a fragment's poses with the learned potential PET-MAD (86 atoms): 141 s on 16 vCPUs (AMD EPYC).", "a search for a step's saddles with the learned potential PET-MAD (86 atoms): 328 s on 16 vCPUs (AMD EPYC).", "rev-vdW-DF2 search for a saddle and its ends in our DFT code, with the learned potential PET-MAD choosing the steps (86 atoms): 1,113 s on 16 vCPUs (AMD EPYC).", "rev-vdW-DF2 relaxation of a slab in our DFT code (84 atoms): 28 s on 16 vCPUs (AMD EPYC).", "rev-vdW-DF2 single point on a slab in our DFT code, with a search for lower electronic states, 3 runs (84 to 86 atoms): 15 to 451 s each on 16 vCPUs (AMD EPYC).", "r²SCAN+rVV10 single point on a slab in our DFT code, with a search for lower electronic states, 2 runs (84 to 86 atoms): 132 to 345 s each on 16 vCPUs (AMD EPYC).", "optB88-vdW single point on a slab in our DFT code, with a search for lower electronic states, 2 runs (84 to 86 atoms): 25 to 714 s each on 16 vCPUs (AMD EPYC).", "RPBE single point on a slab in our DFT code, with a search for lower electronic states, 2 runs (84 to 86 atoms): 26 to 193 s each on 16 vCPUs (AMD EPYC).", "searches for saddles and their ends with a learned potential, and not DFT (86 atoms): 14 s on one shared H100.", "rev-vdW-DF2 force constants of an adsorbate by finite differences in our DFT code (86 atoms): 408 s on 16 vCPUs (AMD EPYC)."]}